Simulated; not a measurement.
{"formula": "Na2MnIr2S6", "space_group": "C2/m", "property": "relaxed structure and formation energy", "method": {"name": "r²SCAN", "program": "dft", "known_error": "On compounds other than oxides and halides in our tests, it missed measured formation enthalpies by 0.06 eV per atom and volumes by 1.6% on average. Its competing phases and elements may have used any of our builds. Put on one zero, their energies agreed within 0.13 meV per atom in nine of ten, but about one magnetic run in fifty ended in another state."}, "notes": ["A learned potential took the relaxation's first steps, and DFT finished it. No distortion of lower symmetry was looked for, except any that an order of spins or orbitals brings, so the crystal may be unstable against one.", "The values with spin–orbit coupling rest on a further run, with no atom moved and the spins started along c. All the others leave it out.", "The hull is built from a list of measured and predicted phases of these elements, in the same method. Most of those were relaxed by a learned potential and then loosely by DFT, which in a few left the potential's cell as it was.", "In our tests the cohesive energies of 22 transition metals missed by 0.4 eV per atom on average, and a compound carries its elements' errors in proportion.", "A label such as S1 counts that element's sites, in the structure's order.", "Our list of phases has no other structure of this formula, so none was compared.", "Its gap is called direct or indirect in the zone of the magnetic cell, which is twice as large as the crystal's primitive cell and folds its bands.", "With spin–orbit coupling a gap in r²SCAN is usually too narrow, so it needn't be nearer the real one than the gap without.", "r²SCAN can choose the wrong magnetic order, or give one to a crystal that really has none."], "caution": "Some of these results are doubtful; see the notes after them.", "structure": {"cell": {"a": 6.137, "b": 10.663, "c": 6.793, "beta": 107.66}, "sites": [["Na", "4g", 0, 0.1658, 0], ["Mn", "2c", 0, 0, 0.5], ["Ir", "4h", 0, 0.3326, 0.5], ["S", "4i", 0.2687, 0, 0.3108], ["S", "8j", 0.2304, 0.1671, 0.6896]], "relaxed_in": "r²SCAN", "before_relaxation": {"source": "a calculated one from the Alexandria database", "space_group": "C2/m", "cell": {"a": 6.186, "b": 10.737, "c": 6.835, "beta": 107.83}, "sites": [["Na", "4g", 0, 0.1664, 0], ["Mn", "2c", 0, 0, 0.5], ["Ir", "4h", 0, 0.3326, 0.5], ["S", "4i", 0.2676, 0, 0.314], ["S", "8j", 0.2291, 0.1664, 0.6865]]}}, "values": {"formation_energy_eV_per_atom": -0.844, "energy_above_hull_meV_per_atom": 33, "cohesive_energy_eV_per_atom": 4.24, "band_gap_eV": 0.58, "gap_is_direct": false, "least_direct_gap_eV": 0.64, "density_g_per_cm3": 5.31, "volume_Å3_per_atom": 19.25, "magnetic_order": "antiferromagnetic", "kind_of_order_is_decided_in_this_method": true, "net_moment_μB_per_formula_unit": 0.0, "formation_energy_with_spin_orbit_eV_per_atom": -0.845, "band_gap_with_spin_orbit_eV": 0.47, "dimensions_of_bonding": 3, "is_polar": false, "nearest_neighbours_Å": {"Ir–S": 2.38, "Mn–S": 2.38, "Na–S": 2.86}, "neighbours": {"Na": "6 S (2 at 2.86 and 4 at 2.87 Å) [NaS₆ octahedron, angles 76 to 104°]", "Mn": "6 S (2 at 2.38 and 4 at 2.39 Å) [MnS₆ octahedron, angles 84 to 96°]", "Ir": "6 S (2 at 2.38, 2 at 2.39 and 2 at 2.40 Å) [IrS₆ octahedron, angles 84 to 96°]", "S1": "1 Mn at 2.38 Å, 2 Ir at 2.40 Å and 2 Na at 2.86 Å", "S2": "2 Ir at 2.38 and 2.39 Å, 1 Mn at 2.39 Å and 2 Na at 2.87 Å"}, "shortest_distances_of_other_pairs_Å": {"Na–Na": 3.54, "Ir–Ir": 3.54, "Mn–Ir": 3.55, "Na–Ir": 3.82, "Na–Mn": 3.83}, "lowest_mixture_of_other_formulas": [{"formula": "NaIr4S8", "space_group": "Cm", "share_of_atoms": 0.394, "formation_energy_eV_per_atom": -0.637, "structure_is_by_analogy": true}, {"formula": "NaMnS2", "space_group": "Pmn2_1", "share_of_atoms": 0.364, "formation_energy_eV_per_atom": -1.146, "structure_is_by_analogy": true}, {"formula": "NaIrS2", "space_group": "P-3m1", "share_of_atoms": 0.242, "formation_energy_eV_per_atom": -0.864, "structure_is_from": "OQMD"}], "energy_above_that_mixture_meV_per_atom": 33}, "notes_on_the_results": {"notes": ["Through its 6 S, Na shares edges with 3 Na, 2 Mn and 4 Ir, and corners with 2 Mn and 4 Ir. Through its 6 S, Mn shares edges with 4 Na and 6 Ir, and corners with 4 Na. Through its 6 S, Ir shares edges with 4 Na, 3 Mn and 3 Ir, and corners with 4 Na.", "The formation energy is relative to bcc Na, antiferromagnetic δ-Mn (lower in r²SCAN than its usual form), fcc Ir and orthorhombic S₈.", "Without a U, the gap in r²SCAN of a compound with moments on an open d shell can be several times too narrow."]}, "run_times": {"relaxation_and_ground_state": ["The learned potential PET-OMat, first guess at the structure, which DFT may not use (11 atoms): 11 s on 4 vCPUs (AMD EPYC).", "r²SCAN single point, 2 runs (11 atoms, spin-polarised): 16 s (45 k-points) and 17 s (4×4×4 k-mesh, light settings) on 4 vCPUs (Intel Xeon).", "r²SCAN single point, 9 runs (spin-polarised): from 6 s (22 atoms, 32 k-points, light settings) to 21 s (11 atoms, 192 k-points) on 16 vCPUs, summing to 2.1 min.", "r²SCAN relaxation (11 atoms, 100 k-points, spin-polarised, 5 steps): 9 s on 16 vCPUs (AMD EPYC).", "r²SCAN single point with band energies, 4 runs (22 atoms, spin-polarised): from 13 s (30 k-points, bands at 10 k-points) to 50 s (96 k-points, bands at 104 k-points) on 16 vCPUs, summing to 2.0 min.", "r²SCAN+SOC single point with band energies, 2 runs (22 atoms, 30 k-points): 27 s (with a search for the band edges over many further k-points) and 48 s (bands at 10 k-points) on 16 vCPUs.", "Together these used 91 vCPU-minutes."]}}